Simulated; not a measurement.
{"formula": "Tl5Nb2S4Cl9", "space_group": "Immm", "property": "electronic permittivity and Born charges", "method": {"name": "HSE06 perturbation theory, with the ions held, on the structure from r²SCAN+rVV10", "program": "dft", "known_error": "In our tests of HSE06 on 19 crystals without moments, the electronic permittivity was typically 2% from the measured one, and at worst 35% too low."}, "notes": ["The indices and the reflectance, at normal incidence, hold well below the gap and above the vibrations, and the polarisability is by Clausius and Mossotti's relation. A single permittivity is a mean over directions, and the single index and the reflectance follow from the mean electronic permittivity. The principal indices are listed lowest first, and the birefringence is their spread.", "Tensors have x along a and y in the plane of a and b, and a Born tensor is that of the atom at its site's listed position, with a row for each direction of the field. An element's sites are numbered in the structure's order.", "The values leave out spin–orbit coupling.", "The remaining notes are on the crystal's structure and ground state.", "The gap in r²SCAN+rVV10 is typically 20 to 30% too narrow, by our tests."], "caution": "Some of these results are doubtful; see the notes after them.", "values": {"electronic_permittivity": 4.59, "refractive_index": 2.14, "principal_refractive_indices": [2.101, 2.104, 2.218], "birefringence": 0.117, "reflectance_below_the_gap": 0.132, "electronic_polarisability_Å3_per_formula_unit": 66.6, "electronic_permittivity_tensor": [[4.43, 0, 0], [0, 4.42, 0], [0, 0, 4.92]], "born_charges_e": [{"site": "Tl1", "mean": 1.91, "tensor": [[1.43, 0, 0], [0, 2.6, 0], [0, 0, 1.68]]}, {"site": "Tl2", "mean": 1.98, "tensor": [[1.83, 0, 0], [0, 1.9, -0.19], [0, -0.25, 2.23]]}, {"site": "Nb", "mean": 2.45, "tensor": [[2.16, 0, 0], [0, 2.47, 0], [0, 0, 2.73]]}, {"site": "S", "mean": -0.35, "tensor": [[-0.63, 0.84, 0], [0.25, -0.14, 0], [0, 0, -0.28]]}, {"site": "Cl1", "mean": -1.78, "tensor": [[-1.6, 0, 0], [0, -1.73, 0], [0, 0, -2.02]]}, {"site": "Cl2", "mean": -1.41, "tensor": [[-0.87, 0, 0], [0, -1.86, -0.01], [0, 0.2, -1.51]]}, {"site": "Cl3", "mean": -1.48, "tensor": [[-1.37, 0, -0.26], [0, -1.35, 0], [-0.5, 0, -1.71]]}]}, "structure": {"cell": {"a": 6.939, "b": 9.411, "c": 15.686}, "sites": [["Tl", "2a", 0, 0, 0], ["Tl", "8l", 0, 0.2834, 0.3343], ["Nb", "4j", 0.5, 0, 0.4079], ["S", "8n", 0.2558, 0.3932, 0], ["Cl", "2b", 0, 0.5, 0.5], ["Cl", "8l", 0, 0.2343, 0.1379], ["Cl", "8m", 0.2525, 0, 0.2891]], "relaxed_in": "r²SCAN+rVV10", "starting_structure": "a calculated one from the Materials Project"}, "ground_state": {"method": "r²SCAN+rVV10", "program": "dft", "energy_above_hull_meV_per_atom": 0, "magnetic_order": "none"}, "notes_on_the_results": {"notes": ["The structure's stability wasn't tested in HSE06. In r²SCAN+rVV10 a vibration at Γ is imaginary, at 46i cm⁻¹."]}, "run_times": {"this_property": ["HSE06 single point (20 atoms, 12 k-points): 23 s on 16 vCPUs (Intel Xeon).", "HSE06 DFPT permittivity and Born charges with their ground state (20 atoms, 12 k-points, further k-points of its own for the field's response): 2.3 min on 32 vCPUs (Intel Xeon).", "Together these used 80 vCPU-minutes."]}}